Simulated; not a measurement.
{"formula": "Nb2CAs", "space_group": "P6_3/mmc", "property": "relaxed structure and ground state", "method": {"name": "PBE", "program": "dft", "in_general": "The crystal is relaxed with density functional theory in a plane-wave PAW code, using PBE, a GGA functional, with spin. DFT starts from a learned potential's guess (PET-MAD or PET-OMat) where that lies near the starting structure, and from the starting structure too where the guess goes far. A few collinear magnetic orders are tried wherever a moment survives, and the relaxation keeps the starting symmetry unless such an order lowers it. All this is at 0 K, for perfectly ordered crystals, without zero-point energy, spin–orbit coupling, a Hubbard U or long-range dispersion forces."}, "values": {"volume_Å3_per_atom": 14.44, "density_g_per_cm3": 7.84, "formation_energy_eV_per_atom": -0.665, "band_gap_eV": 0.0, "magnetic_order": "none"}, "structure": {"cell": {"a": 3.333, "c": 12.007}, "sites": [["Nb", "4f", "1/3", "2/3", 0.594], ["C", "2a", 0, 0, 0], ["As", "2c", "1/3", "2/3", 0.25]], "relaxed_in": "PBE", "starting_structure": "a calculated one from the Materials Project", "before_relaxation": {"space_group": "P6_3/mmc", "cell": {"a": 3.357, "c": 11.932}, "sites": [["Nb", "4f", "1/3", "2/3", 0.5947], ["C", "2a", 0, 0, 0], ["As", "2c", "1/3", "2/3", 0.25]]}}, "notes_on_the_results": {"notes": ["Relaxed Nb₂CAs: space group P6_3/mmc, 8 atoms in the primitive cell, 14.44 Å³ per atom, 7.84 g/cm³", "Neighbours: Nb has 3 C at 2.23 Å, 3 As at 2.69 Å and 9 Nb (3 at 2.97 and 6 at 3.33 Å) [NbC₃As₃ octahedron, angles 77 to 97°]. C has 6 Nb at 2.23 Å. As has 6 Nb at 2.69 Å.", "Formation energy: −0.665 eV per atom, from bcc Nb (space group Im-3m), graphite (space group P6_3/mmc) and grey As (space group R-3m).", "Magnetism: no moments. No lower state came from starting with parallel spins.", "Band gap (PBE): none, so it is a metal. The density of states at the Fermi level, averaged over about 0.1 eV, is 0.38 per eV per atom."]}, "run_times": {"this_calculation": ["PBE single point, 5 runs (8 atoms): from 3 s (363 k-points, light settings) to 8 s (98 k-points, spin-polarised) on 4 vCPUs, summing to 29 s.", "PBE relaxation, 2 runs (8 atoms, 4 steps): 24 s (484 k-points) and 47 s (1,125 k-points) on 4 vCPUs (Intel Xeon).", "PBE single point with band energies (8 atoms, 576 k-points, bands at 184 k-points): 23 s on 4 vCPUs (Intel Xeon).", "Together these used 8.2 vCPU-minutes."]}}